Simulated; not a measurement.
{"formula": "Zr2Cr3Si", "space_group": "Cmcm", "property": "relaxed structure and formation energy", "method": {"name": "r²SCAN", "program": "dft", "known_error": "On magnetic metals in our tests, it missed measured formation enthalpies by 0.08 eV per atom and volumes by 2% on average. Its competing phases and elements may have used any of our builds. Put on one zero, their energies agreed within 0.13 meV per atom in nine of ten, but about one magnetic run in fifty ended in another state."}, "notes": ["A learned potential took the relaxation's first steps, and DFT finished it. No distortion of lower symmetry was looked for, except any that an order of spins or orbitals brings, so the crystal may be unstable against one.", "The hull is built from a list of measured and predicted phases of these elements, in the same method. Most of those were relaxed by a learned potential and then loosely by DFT, which in a few left the potential's cell as it was.", "In our tests the cohesive energies of 22 transition metals missed by 0.4 eV per atom on average, and a compound carries its elements' errors in proportion.", "The states at the Fermi level are averaged over about 0.1 eV.", "A label such as Cr1 counts that element's sites, in the structure's order.", "The formation energy is relative to ω-Zr (lower in r²SCAN than its usual form), antiferromagnetic bcc Cr and diamond Si.", "r²SCAN puts the magnetic metals Cr, Fe and Co too low in energy beside many of their compounds, so one that has been made can seem unstable, most of all where that element is among its competing phases. In our tests, the formation energies of CoSb, Co₂P, Zr₂Co, HfCo₂, FeGe, FeSi and Cr₃Si lay about 0.1 to 0.2 eV per atom above measured ones, but those of Pt's alloys with Cr or Fe (CrPt₃, FePt, FePt₃ and Fe₃Pt) lay about as far below.", "A non-collinear magnetic order, of which none was calculated, may be lower.", "r²SCAN can give a metal moments that are too large, or that the real one lacks, and can choose the wrong order.", "r²SCAN's large moments on Cr made several metals' volumes over 5% too large in our tests."], "values": {"formation_energy_eV_per_atom": -0.206, "energy_above_hull_meV_per_atom": 208, "cohesive_energy_eV_per_atom": 4.62, "band_gap_eV": 0.0, "states_at_fermi_level_per_eV_per_atom": 0.69, "unenhanced_sommerfeld_coefficient_mJ_per_K2_per_mol_of_atoms": 1.63, "density_g_per_cm3": 6.2, "volume_Å3_per_atom": 16.36, "magnetic_order": "ferrimagnetic", "kind_of_order_is_decided_in_this_method": true, "net_moment_μB_per_formula_unit": 2.53, "dimensions_of_bonding": 3, "is_polar": false, "nearest_neighbours_Å": {"Cr–Cr": 2.48, "Cr–Si": 2.58, "Zr–Cr": 2.94}, "neighbours": {"Zr": "9 Cr at 2.94 to 3.14 Å, 3 Si (1 at 2.96 and 2 at 3.09 Å) and 4 Zr (1 at 3.02, 1 at 3.22 and 2 at 3.23 Å)", "Cr1": "4 Cr (2 at 2.48 and 2 at 2.64 Å), 2 Si at 2.58 Å and 6 Zr (2 at 2.94 and 4 at 3.14 Å) [icosahedron]", "Cr2": "4 Cr at 2.48 to 2.72 Å, 2 Si at 2.61 Å and 6 Zr (2 at 2.98, 2 at 3.02 and 2 at 3.03 Å) [icosahedron]", "Si": "6 Cr (2 at 2.58 and 4 at 2.61 Å) and 6 Zr (2 at 2.96 and 4 at 3.09 Å) [icosahedron]"}, "lowest_mixture_of_other_formulas": [{"formula": "Zr2Si", "space_group": "I4/mcm", "share_of_atoms": 0.5, "formation_energy_eV_per_atom": -0.827, "structure_is_from": "the Materials Project"}, {"formula": "Cr", "share_of_atoms": 0.5}], "energy_above_that_mixture_meV_per_atom": 208}, "structure": {"cell": {"a": 5.393, "b": 8.705, "c": 8.362}, "sites": [["Zr", "8f", 0, 0.3356, 0.0576], ["Cr", "4c", 0, 0.8272, 0.25], ["Cr", "8g", 0.2475, 0.587, 0.25], ["Si", "4a", 0, 0, 0]], "relaxed_in": "r²SCAN", "before_relaxation": {"source": "a calculated one from the Alexandria database", "space_group": "P6_3/mmc", "cell": {"a": 4.987, "c": 8.404}, "sites": [["Zr", "4f", "1/3", "2/3", 0.0643], ["Cr", "6h", 0.8287, 0.6574, 0.25], ["Si", "2a", 0, 0, 0]]}}, "notes_on_the_results": {"notes": ["The crystal's relaxation began in space group P6_3/mmc with 12 atoms in the primitive cell, and didn't keep that symmetry.", "No other structure of this formula was found to lie lower."]}, "run_times": {"relaxation_and_ground_state": ["The learned potential PET-OMat, first guess at the structure, which DFT may not use (12 atoms): 12 s on 4 vCPUs (AMD EPYC).", "r²SCAN single point, 10 runs (12 atoms): from 19 s (320 k-points, light settings) to 2.7 min (320 k-points, spin-polarised, light settings) on 4 vCPUs (Intel Xeon), summing to 8.2 min.", "r²SCAN single point, 26 runs (spin-polarised): from 9 s (12 atoms, 320 k-points, light settings) to 3.4 min (24 atoms, 160 k-points, light settings) on 16 vCPUs, summing to 19 min.", "r²SCAN relaxation, 11 runs: from 7 s (12 atoms, 320 k-points, 6 steps) to 65 s (24 atoms, 90 k-points, spin-polarised, 7 steps) on 16 vCPUs, summing to 5.1 min.", "r²SCAN single point, 3 runs (12 atoms, spin-polarised): from 52 s (75 k-points) to 79 s (320 k-points, light settings) on 4 vCPUs (Intel Xeon), summing to 3.2 min.", "r²SCAN single point with band energies (12 atoms, 500 k-points, bands at 208 k-points, spin-polarised): 58 s on 16 vCPUs (Intel Xeon).", "Together these used 7.4 vCPU-hours."]}}